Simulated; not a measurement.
{"formula": "CeNiZn", "space_group": "P-62m", "property": "Bader charges", "method": {"name": "r²SCAN, with Bader's analysis of the density", "program": "our DFT code", "known_error": "In our tests on over 100 crystals, our DFT code's and VASP's mean charges of an element differed by 0.01 e in the median, and by about 0.3 e at most, in perchlorates, where our DFT code's match a calculation with all the electrons."}, "notes": ["Sites are numbered by element in the order of the structure's list, and are given only where an element's atoms differ by 0.05 e or more.", "A Bader charge is not an oxidation state: in a salt it's usually smaller, and in an alloy it also counts how the atoms share the space.", "Our own script averages the atoms' charges, and gives any maximum of the density on a bond between two like atoms of a non-metal or metalloid to those atoms.", "Electrons between the atoms, as in an electride, count as an atom's unless the density has a maximum there.", "The remaining notes are on the crystal's structure and ground state.", "r²SCAN leaves the 4f electron of trivalent Ce at the Fermi level, which can make an insulator a metal. A partly filled 4f shell has several states in r²SCAN, and a calculation can end in one that is up to 0.1 eV per atom above the lowest."], "caution": "The crystal's structure or ground state is in some doubt; see the notes after the results.", "values": {"mean_charges_e": {"Ce": 1.23, "Ni": -0.93, "Zn": -0.3}, "charges_of_unlike_sites_e": {"Ni1": -0.75, "Ni2": -1.02}, "mean_basin_volumes_Å3": {"Ce": 20.3, "Ni": 17.2, "Zn": 16.5}}, "structure": {"cell": {"a": 6.994, "c": 3.826}, "sites": [["Ce", "3f", 0.4177, 0, 0], ["Ni", "1a", 0, 0, 0], ["Ni", "2d", "1/3", "2/3", 0.5], ["Zn", "3g", 0.7676, 0, 0.5]], "relaxed_in": "r²SCAN", "starting_structure": "a calculated one from the Materials Project"}, "ground_state": {"method": "r²SCAN", "program": "our DFT code", "energy_above_hull_meV_per_atom": 27, "magnetic_order": "ferromagnetic"}, "notes_on_the_results": {"notes": ["The remaining notes are on the crystal's structure and ground state.", "DFT often gives a metal weak moments that the real one lacks, so this one's may not be real."]}, "run_times": {"this_property": ["Our DFT code, r²SCAN single point with Bader charges (9 atoms, 637 k-points, spin-polarised): 4.1 min on 4 vCPUs (AMD EPYC)."]}}